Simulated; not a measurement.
{"formula": "BaAg2Se2", "space_group": "P-3m1", "property": "orbital make-up of the electronic states", "method": {"name": "r²SCAN+rVV10, with Löwdin's projections of the states", "program": "our DFT code", "known_error": "In our tests on 61 crystals, our DFT code and VASP agreed within 0.05 eV on a centre and 1 point on a share nine times in ten, but another choice of orbitals often changes a share by 10 to 60% of itself, and typically moves a centre by 0.1 eV, or by 0.3 for an early metal's d and 0.7 for a metal's p."}, "notes": ["Our DFT code projects the states on free atoms' orbitals, made orthogonal by Löwdin's method, and our own script averages over energy, so counts and shares are approximate.", "A shell's centre is the mean energy of the middle 80% of its filled states, over all its element's atoms, and its marks are the means around their 10% and 90% points. Its count includes its share of the bonds, so a formally empty shell has one too.", "Energies are from the valence-band top, and states are counted down to −12 eV, or −17 for Ba 5p and Se 4p. A shell may have gaps between its marks, so its centre is a mean and needn't be a level. Weight in a distant band can pull a mark far out, and the centre too.", "The shares of the highest filled and the lowest empty state are means over any states that are degenerate with them. Those within 0.3 eV can differ, since a flatter band nearby can outweigh that state.", "The empty d shell of Ba is projected on for the shares, and not for the counts.", "The d shell of Ba is wide enough to take in part of the neighbours' states, so its weight in the filled states can be too high.", "These states are calculated without spin–orbit coupling, which would split Ba 5p and Se 4p.", "The remaining notes are on the crystal's structure and ground state.", "r²SCAN+rVV10 puts Cu's and Ag's filled d levels too high, so such a compound's gap is typically 0.6 to 1.1 eV too narrow, and can close."], "caution": "Some of these results are doubtful; see the notes after them.", "structure": {"cell": {"a": 4.512, "c": 7.425}, "sites": [["Ag", "2d", "1/3", "2/3", 0.3744], ["Ba", "1a", 0, 0, 0], ["Se", "2d", "1/3", "2/3", 0.7434]], "relaxed_in": "r²SCAN+rVV10", "starting_structure": "a calculated one from the Alexandria database"}, "values": {"filled_shells": {"Ag 4d": {"electrons_per_atom": 9.9, "centre_eV": -3.49, "lower_mark_eV": -4.4, "upper_mark_eV": -1.8}, "Ba 5p": {"electrons_per_atom": 6.0, "centre_eV": -12.74, "lower_mark_eV": -13.6, "upper_mark_eV": -11.7}, "Se 4p": {"electrons_per_atom": 5.2, "centre_eV": -2.46, "lower_mark_eV": -4.5, "upper_mark_eV": -0.6}}, "shares_within_0.3_eV_of_the_valence_band_top_percent": {"Se 4p": 70, "Ag 4d": 24, "Ba 5d": 3, "the rest": 3}, "shares_within_0.3_eV_of_the_conduction_band_bottom_percent": {"Se 4p": 11, "Ba 5d": 2, "Ag 4d": 1, "the rest": 87}, "shares_of_the_highest_filled_state_percent": {"Se 4p": 74, "Ag 4d": 23, "the rest": 2}, "shares_of_the_lowest_empty_state_percent": {"Se 4p": 3, "Ba 5d": 2, "the rest": 95}}, "ground_state": {"method": "r²SCAN+rVV10", "program": "our DFT code", "energy_above_hull_meV_per_atom": 18, "magnetic_order": "none"}, "notes_on_the_results": {"notes": ["The highest energy at which Ba 5p holds most of the states is −12.44 eV, with no empty range between that and the next filled states.", "The rest of the states lies in shells that aren't named, such as most elements' outer s, or in no orbital, as between the atoms. At the conduction-band bottom it is so large that the named shells are a poor description. Most metals' empty p shells aren't projected on, so their neighbours' counts and shares take in part of that weight.", "The remaining notes are on the crystal's structure and ground state.", "The crystal lies 18 meV per atom above another structure of this formula, one built by analogy with a form of BaAg₂Te₂, in space group Pnma."]}, "run_times": {"this_property": ["Our DFT code, r²SCAN+rVV10 single point with density of states, 2 runs (5 atoms, 196 k-points, 1,568-point k-mesh for the density of states): 10 s each on 16 vCPUs (AMD EPYC).", "Of these, the runs added for the analysis of the shells (methods run: r²SCAN+rVV10) used 2.7 vCPU-minutes.", "Of these, the runs added for the analysis of the band edges (methods run: r²SCAN+rVV10) used 2.7 vCPU-minutes.", "A calculation may also rest on runs that weren't added for it."]}}